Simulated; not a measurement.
{"formula": "Ba4TiSb4", "space_group": "P4_2/nmc", "property": "point defect", "of": {"defect": "interstitial Sb"}, "method": {"name": "DD-RSH-CAM supercell at one k-point, with the atoms held where r²SCAN+rVV10 left them after a search in PBEsol, and corrected for its size", "program": "VASP 6.6.1, with our DFT code for the band gap and the permittivities, and pydefect 0.10.1 for the correction"}, "notes": ["Charges from +3 to −3 were calculated, in a supercell of 54 atoms whose images lie 10.0 Å apart. There, at one mean-value k-point, away from Γ, VASP relaxed 25 defect structures with PBEsol, and then, with r²SCAN+rVV10, the best at each charge that the defect held. A relaxation stops, often at its first step in the second functional, once it is predicted to gain under 4 meV more in the first or 8 meV in the second, and that gain is counted. One that runs out of steps may have up to 50 meV left. The size correction (after Kumagai and Oba) uses a static permittivity of 16.5 to 17.0 by axis.", "The exact exchange is cut off at 8.0 Å, the radius of a sphere of the supercell's volume, but the nearest images lie only 10.0 Å apart. A bond's or an ion's electrons spread over an Å or two, so they partly exchange with their own copies, which lowers the valence band, and can put a level in DD-RSH-CAM too high in the gap by perhaps 0.2 eV.", "Only its likeliest places were calculated, so a lower one may have been missed.", "The remaining notes are on the crystal's structure and ground state.", "Without spin–orbit coupling, a narrow gap in r²SCAN+rVV10 of a compound of Sb, Te, Hg or Tl can be too wide as well as too narrow.", "With spin–orbit coupling a gap in r²SCAN+rVV10 is usually too narrow, so it needn't be nearer the real one than the gap without."], "caution": "Some of these results are doubtful; see the notes after them.", "structure": {"origin_choice": 2, "cell": {"a": 9.975, "c": 7.267}, "sites": [["Ba", "8g", 0.25, 0.0228, 0.5653], ["Ti", "2a", 0.75, 0.25, 0.75], ["Sb", "8g", 0.25, 0.5249, 0.0484]], "relaxed_in": "r²SCAN+rVV10", "starting_structure": "a calculated one from the Alexandria database"}, "values": {"stable_charges": null, "transition_levels": null}, "ground_state": {"method": "r²SCAN+rVV10", "program": "our DFT code", "energy_above_hull_meV_per_atom": 17, "magnetic_order": "none"}, "notes_on_the_results": {"notes": ["VASP then ran DD-RSH-CAM on five of the defect's structures and on the perfect cell, with the atoms held. Those are the states that were stable in r²SCAN or might become so, and the hybrid hasn't tested any other charge. The valence-band top is the perfect cell's highest level, moved by r²SCAN's step from its k-point to the true top, and the gap of 1.2 eV is DD-RSH-CAM's by our DFT code. These values leave out spin–orbit coupling, which narrows the ground state's gap by 0.15 eV. DD-RSH-CAM's share of exact exchange falls from 100% at short range to 11% at long range, which is the inverse of the crystal's electronic permittivity, and is half way between at 0.4 Å. Where a band edge is made of d levels whose shell isn't full, DD-RSH-CAM's gap can be far too wide: by 1 to 3 eV in the monoxides from MnO to NiO (Liu et al., 2020, J. Phys.: Condens. Matter 32, 015502). In our tests it is 0.7 eV too wide in TiO₂, whose shell is empty, and in LiCoO₂, whose cobalt has no moment, it is 6.5 eV where HSE06 gives 4.2.", "Its levels in DD-RSH-CAM aren't settled, since the exact exchange reaches too far for a supercell of this shape.", "Counting from the valence-band top, the study from r²SCAN+rVV10's energies, in HSE06's gap of 1.1 eV, has (+3/+2) at 0.06 eV; (+2/+1) at 0.08 eV; (+1/0) at 0.54 eV; (0/−1) at 0.80 eV. That puts (+3/+2) 1.02 eV, (+2/+1) 1.01 eV, (+1/0) 0.55 eV and (0/−1) 0.29 eV below HSE06's conduction-band bottom.", "These further numbers aren't settled. By DD-RSH-CAM's own states, at +3, +2, +1, 0 and −1, (+3/+1) lies 0.18 eV above the valence-band top, and (+1/0) lies 0.53 eV above the valence-band top.", "The remaining notes are on the crystal's structure and ground state.", "Another structure of this formula, one built by analogy with a form of Ba₄TiAs₄, in space group P-43n, lies 17 meV per atom below the crystal."], "on_the_method": {"known_error": "This sort of defect wasn't checked systematically, but donors' levels deeper than 0.1 eV were 0.4 eV from measured ones on average, and anion vacancies' 0.2 eV."}}, "run_times": {"this_property": ["Our DFT code, r²SCAN DFPT permittivity and Born charges with their ground state (18 atoms, 54 k-points, further k-points of its own for the field's response): 1.9 min on 16 vCPUs (Intel Xeon).", "Our DFT code, RPA@r²SCAN dielectric matrix at one q-point with its ground state (18 atoms, 2 k-points, 3,017 empty bands, 100 eV screening cutoff): 2.5 min on 16 vCPUs (AMD EPYC).", "Our DFT code, DD-RSH-CAM single point (18 atoms, 36 k-points): 3.8 min on 32 vCPUs (Intel Xeon).", "Our DFT code, DD-RSH-CAM's screened stand-in single point with band energies (18 atoms, 36 k-points, bands at 5 k-points): 7.2 min on 32 vCPUs (Intel Xeon).", "Our DFT code, r²SCAN single point, 2 runs (18 atoms): 16 s (16 k-points) and 27 s (54 k-points) on 4 vCPUs (AMD EPYC).", "Our DFT code, r²SCAN single point with band energies, 3 runs (18 atoms, 54 k-points): from 12 s (bands at 9 k-points) to 19 s (bands at 38 k-points) on 16 vCPUs (AMD EPYC), summing to 43 s.", "Our DFT code, HSE06 single point with band energies (18 atoms, 36 k-points, bands at 5 k-points): 5.9 min on 32 vCPUs (Intel Xeon).", "Our DFT code, r²SCAN single point with band energies (18 atoms, 36 k-points, bands at 4 k-points): 32 s on 4 vCPUs (Intel Xeon).", "Our DFT code, r²SCAN DFPT Γ-point phonons, permittivity and Born charges with their ground state (18 atoms, 54 k-points, further k-points of its own for the field's response): 1.8 min on 16 vCPUs (AMD EPYC).", "pydefect, finite-size charge corrections, 41 runs: 1 to 3 s each on 4 vCPUs, summing to 91 s.", "Its runs, timed or not, include those on the perfect crystal, and the semilocal search for the defect's structures."]}}